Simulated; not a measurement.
{"title": "Dissociative adsorption, on bare Al(111): InMe₃ dissociates at its bond to Me", "sort": "dissociative adsorption", "process": "Steps of this sort occur in chemical vapour and atomic layer deposition. These molecules and this surface are one of many combinations that were calculated for comparison, and need not be a working process.", "equation": "InMe₃ → InMe₂* + Me*", "notation": "A star marks what is bound to the surface. Me is methyl.", "surface": "bare Al(111)", "molecules": ["InMe₃, trimethylindium (TMIn)"], "series": [{"series": "on several surfaces: InMe₃ dissociates at its bond to Me", "what_changes": "the surface", "here": "bare Al(111)"}, {"series": "on bare Al(111): MMe₃ dissociates at its bond to Me", "what_changes": "the central atom M", "here": "In"}], "method": {"slab": "The slab was cut from the bulk crystal, with 4 atomic layers. The lowest 2 are held at the bulk's places. The cell has r²SCAN+rVV10's own lattice constants. For this record DFT relaxed all but the 32 held atoms of the slab's 64 (Al₆₄), in a periodic cell of 11.28 by 11.28 Å at 120° (1.10 nm²) that is 25 Å high.", "dft": "Plane-wave PAW DFT in our DFT code, with a cutoff of 510 eV (around which the plane waves fade out), a 3×3 mesh of k-points centred on Γ, Gaussian smearing of 0.2 eV and a dipole correction. Each gas is one molecule in a box, at the same cutoff. Structures were converged on r²SCAN+rVV10's own forces, to 0.03 eV/Å unless a doubt says otherwise, by our optimiser, in which a learned potential only chooses the next point. Each energy is then a single point with a search for lower electronic states, magnetic ones included. The values in rev-vdW-DF2 and RPBE are such single points on r²SCAN+rVV10's structures, and not those methods' own minima or saddles. RPBE has no dispersion term, so can put a state that dispersion binds, as it does a large adsorbed molecule, far too high.", "search": "Paths were searched with the potential PET-MAD (PET-MAD-S 1.6, learned from r²SCAN without spin), with D3(BJ) added. From 4 choices of reacting atoms it relaxed 218 poses with the bonds half made, tried to climb from 30 of them to saddles, and drove the bonds from 20 other starts, and found 20 paths, repeats included. The choices were of these sorts: over one Al atom; with the molecule's In brought to an Al atom bonded to nine Al, and its C to an Al atom bonded to nine Al. A second learned potential made 138 further searches for saddles and relaxed 200 poses of the adsorbed gas. 5 of the lowest paths were then tried in DFT. The record gives one that runs downhill from the gas if there is one, and otherwise the lowest, preferring those without side reactions. Each saddle has a negative curvature in DFT, and was followed down on both sides. A lower path, or another reaction altogether, may exist. Any barrier between the gas and the path's start wasn't searched for in DFT.", "zero_point_terms": "They are harmonic, from the vibrations of 15 atoms at and around the reacting bonds, with all the others held. Each is for r²SCAN+rVV10's own states, and needn't suit a method whose value is between others.", "warnings": "The optimiser's points go through the program's interface for dynamics, which can warn of a trajectory's energy whenever the search jumps to an unrelated structure. A real change of electronic state at a given structure shows against its single point, and is then listed as a doubt."}, "known_errors": ["This sort of step missed our check against measurements. Against 10 barriers from the gas to the dissociation of H₂, CH₄ and NH₃ on elemental metals, derived from experiments, r²SCAN+rVV10 was off by 0.34 eV on average (55% of their mean size), and too low in 9. Of 24 differences over 0.3 eV between those cases, r²SCAN+rVV10 had the right sign in 24, and was off by 0.26 eV (35%) on average. Most of the references are for a rigid face, where ours relaxes. That of H₂ on Ru is on the way in from the gas, where ours is a later saddle. No precursor was checked.", "In 97 random steps of this kind, searched with one potential, a second search with twice the tries found a path more than 0.1 eV lower, or one with no barrier, in 16, where barriers averaged 0.9 eV. Three slower ones hadn't ended, and neither search can find a mechanism that wasn't among its routes.", "On our structures, mostly of non-metals, VASP's single points repeated 133 of r²SCAN+rVV10's barriers to 0.008 eV on average (1% of their mean size), and 159 reaction energies to 0.012 eV (1%). A finer k-mesh moved such values by under 0.01 eV on average (under 1%), and by 0.17 eV at most.", "Energies are electronic ones, extrapolated to no smearing, with no zero-point, thermal or entropy terms and no spin–orbit coupling. They hold for this slab and coverage, and the slab's size wasn't varied for this case."], "reacting_bonds": {"site_and_mechanism": "with the molecule's In brought to an Al atom bonded to nine Al, and its C to an Al atom bonded to nine Al", "bonds_to_break": ["In65–C66"], "pairs_that_the_search_drew_together": ["In65–Al51", "C66–Al52"]}, "outcome": "One saddle was found on the path.", "values": [{"quantity": "barrier", "definition": "The energy of the saddle less that of the path's start.", "eV": {"r²SCAN+rVV10": 0.07, "rev-vdW-DF2": 0.08, "RPBE": 0.12}, "agreement": "The slab's 2 methods with dispersion span 0.01 eV.", "zero_point_term_to_add_eV": {"r²SCAN+rVV10": -0.01}}, {"quantity": "saddle's energy from the gas", "definition": "The energy of the saddle less that of the reactants apart. It's negative where the saddle lies below the gas's level.", "eV": {"r²SCAN+rVV10": -0.69, "rev-vdW-DF2": -0.63, "RPBE": 0.3}, "agreement": "The slab's 2 methods with dispersion agree on the sign, and span 0.06 eV, or 9% of r²SCAN+rVV10's value. RPBE, without dispersion, has the opposite sign to r²SCAN+rVV10.", "zero_point_term_to_add_eV": {"r²SCAN+rVV10": 0.01}}, {"quantity": "reverse barrier", "definition": "The energy of the saddle less that of the path's end.", "eV": {"r²SCAN+rVV10": 0.45, "rev-vdW-DF2": 0.5, "RPBE": 0.52}, "agreement": "The slab's 2 methods with dispersion span 0.05 eV, or 11% of r²SCAN+rVV10's value.", "zero_point_term_to_add_eV": {"r²SCAN+rVV10": -0.01}}, {"quantity": "largest rise", "definition": "Each method's own largest rise from one state to a later one, between the reactants and the products, among the states that it calculated. In r²SCAN+rVV10 it's from the path's start to the saddle.", "eV": {"r²SCAN+rVV10": 0.07, "rev-vdW-DF2": 0.08, "RPBE": 0.3}, "agreement": "The slab's 2 methods with dispersion span 0.01 eV.", "zero_point_term_to_add_eV": {"r²SCAN+rVV10": -0.01}}, {"quantity": "adsorption energy", "definition": "The energy of the path's start less that of the reactants apart. It's negative where the gas binds, before it reacts. Only places near the reacting sites were searched.", "eV": {"r²SCAN+rVV10": -0.76, "rev-vdW-DF2": -0.71, "RPBE": 0.18}, "agreement": "The slab's 2 methods with dispersion agree on the sign, and span 0.05 eV, or 7% of r²SCAN+rVV10's value. RPBE, without dispersion, has the opposite sign to r²SCAN+rVV10.", "zero_point_term_to_add_eV": {"r²SCAN+rVV10": 0.02}}, {"quantity": "reaction energy", "definition": "The energy of the path's end less that of the reactants apart. It's negative where the step releases energy. The product is the minimum in which this path ends, and may not be the lowest.", "eV": {"r²SCAN+rVV10": -1.14, "rev-vdW-DF2": -1.13, "RPBE": -0.22}, "agreement": "The slab's 2 methods with dispersion agree on the sign, and span 0.01 eV, or 1% of r²SCAN+rVV10's value. RPBE, without dispersion, has the same sign as r²SCAN+rVV10.", "zero_point_term_to_add_eV": {"r²SCAN+rVV10": 0.02}}], "rate_constants": {"about": "log₁₀ of rates in s⁻¹ over one saddle at one site, by harmonic transition-state theory. Each takes its method's energies, and r²SCAN+rVV10's quantum vibrations of the atoms that the zero-point terms cover, with those under 50 cm⁻¹ raised to that. The spread is that of the methods with dispersion. It isn't the whole error, since tunnelling, other paths, anharmonic motion and the other atoms' entropy are left out. None is given where a barrier is too low for the theory, or from a molecule that the method binds by under 3kT. They haven't been checked against measurements, and aren't rates of growth or etching.", "tables": [{"of": "From the gas over the saddle. It's for a free site and an ideal gas at 1 Torr, and holds while adsorbed molecules mostly desorb again. None is given where they would mostly fill the site.", "rates": [{"celsius": 400, "log10_per_second": {"r²SCAN+rVV10": null, "rev-vdW-DF2": 4.3, "RPBE": -2.7}}]}, {"of": "From the path's start over the saddle. The molecule can desorb instead, so this doesn't rank gases by how readily they react.", "rates": [{"celsius": 100, "log10_per_second": {"r²SCAN+rVV10": 11.6, "rev-vdW-DF2": 11.5, "RPBE": null}, "spread_in_decades": 0.1}, {"celsius": 200, "log10_per_second": {"r²SCAN+rVV10": 11.8, "rev-vdW-DF2": 11.7, "RPBE": null}, "spread_in_decades": 0.1}, {"celsius": 300, "log10_per_second": {"r²SCAN+rVV10": 11.9, "rev-vdW-DF2": 11.8, "RPBE": null}, "spread_in_decades": 0.1}, {"celsius": 400, "log10_per_second": {"r²SCAN+rVV10": 12.0, "rev-vdW-DF2": 11.9, "RPBE": null}, "spread_in_decades": 0.1}]}, {"of": "Backwards from the path's end over the saddle.", "rates": [{"celsius": 100, "log10_per_second": {"r²SCAN+rVV10": 6.2, "rev-vdW-DF2": 5.5, "RPBE": 5.2}, "spread_in_decades": 0.7}, {"celsius": 200, "log10_per_second": {"r²SCAN+rVV10": 7.4, "rev-vdW-DF2": 6.9, "RPBE": 6.6}, "spread_in_decades": 0.5}, {"celsius": 300, "log10_per_second": {"r²SCAN+rVV10": 8.3, "rev-vdW-DF2": 7.8, "RPBE": 7.6}, "spread_in_decades": 0.5}, {"celsius": 400, "log10_per_second": {"r²SCAN+rVV10": 8.8, "rev-vdW-DF2": 8.5, "RPBE": 8.3}, "spread_in_decades": 0.3}]}]}, "notes": ["A separate search over sites and conformers found no product of this equation alone that lies more than 0.05 eV below this path's.", "In the potential, 6 of the 20 paths that were found reached the product with no saddle."], "states": {"about": "All of these are r²SCAN+rVV10's, unless a key names another method. An atom's number is its place in the cell, and a bonded neighbour is any atom within about 1.3 times the sum of the covalent radii, which at a saddle can be a mere contact. Energies count from the surface before the step, with any arriving gas far away. An imaginary wavenumber is from DFT's curvature along a direction that the optimiser's model gave, so its size is a lower limit. Bader's charges are left out where their basins were doubtful, and on a slab with covalent bonds between like atoms, where their signs can mislead. Löwdin's are on another scale, and are too positive by the electrons that their orbitals miss, as their mean shows. Where a molecule has no bound empty level, its LUMO is a state of its box. The dipole is the whole cell's, and is positive where its positive end is on top.", "in_order": [{"state": "the surface before the step", "is": "a minimum", "bonded_neighbours_Å": {"Al51": "9 Al at 2.82 to 2.83", "Al52": "9 Al at 2.82 to 2.83"}, "loewdin_charges_e": {"Al51": 0.05, "Al52": 0.05, "mean of all atoms": 0.05}, "work_function_eV": 4.14, "dipole_e_Å": 0.0}, {"state": "the arriving gas", "is": "a molecule of InC₃H₉", "lengths_Å": {"In65–C66": 2.17}, "bonded_neighbours_Å": {"In65": "C66 2.17, C70 2.17, C74 2.17", "C66": "H69 1.09, H68 1.09, H67 1.09, In65 2.17"}, "bader_charges_e": {"In65": 1.23, "C66": -0.38}, "loewdin_charges_e": {"In65": 1.01, "C66": -0.81, "mean of all atoms": 0.03}, "homo_lumo_gap_eV": {"r²SCAN+rVV10": 4.75}}, {"state": "the path's start", "is": "a minimum", "energy_eV": -0.76, "lengths_Å": {"In65–C66": 2.2, "In65–Al51": 3.2, "C66–Al52": 3.34}, "bonded_neighbours_Å": {"Al51": "9 Al at 2.82 to 2.85, In65 3.20", "Al52": "9 Al at 2.82 to 2.85, In65 3.20", "In65": "C70 2.20, C66 2.20, C74 2.20, Al52 3.20, Al51 3.20, Al56 3.20", "C66": "H68 1.09, H69 1.09, H67 1.09, In65 2.20"}, "loewdin_charges_e": {"Al51": 0.07, "Al52": 0.07, "In65": 0.73, "C66": -0.76, "mean of all atoms": 0.05}, "work_function_eV": 4.28, "dipole_e_Å": -0.09, "other_bonds_since_the_reactants": "Al52–In65 and Al56–In65 formed"}, {"state": "the saddle", "is": "a saddle", "energy_eV": -0.69, "lengths_Å": {"In65–C66": 2.29, "In65–Al51": 3.04, "C66–Al52": 2.67}, "imaginary_wavenumber_per_cm": 122, "bonded_neighbours_Å": {"Al51": "9 Al at 2.80 to 2.87, In65 3.04", "Al52": "9 Al at 2.83 to 3.00, In65 3.01", "In65": "C74 2.19, C70 2.19, C66 2.29, Al52 3.01, Al56 3.03, Al51 3.04", "C66": "H69 1.09, H68 1.09, H67 1.10, In65 2.29"}, "loewdin_charges_e": {"Al51": 0.04, "Al52": 0.18, "In65": 0.7, "C66": -0.76, "mean of all atoms": 0.05}, "work_function_eV": 4.12, "dipole_e_Å": 0.0, "other_bonds_since_the_reactants": "Al56–In65 formed"}, {"state": "the path's end", "is": "a minimum", "energy_eV": -1.14, "lengths_Å": {"In65–C66": 3.38, "In65–Al51": 2.93, "C66–Al52": 2.01}, "bonded_neighbours_Å": {"Al51": "9 Al at 2.78 to 2.89, In65 2.93", "Al52": "C66 2.01, Al49 2.87, Al64 2.88, Al53 2.88, Al63 2.88, Al51 2.89, Al56 2.89", "In65": "C70 2.19, C74 2.19, Al51 2.93, Al55 2.93, Al56 3.07", "C66": "H69 1.09, H67 1.09, H68 1.09, Al52 2.01"}, "loewdin_charges_e": {"Al51": 0.01, "Al52": 0.31, "In65": 0.65, "C66": -0.78, "mean of all atoms": 0.05}, "work_function_eV": 4.12, "dipole_e_Å": 0.0, "other_bonds_since_the_reactants": "Al55–In65 and Al56–In65 formed"}]}, "structures": {"about": "Positions in Å of the reacting groups and the atoms that hold them, with the vacuum along +z. The slab is periodic in its plane, so two bonded atoms may be printed a cell apart. The minima and saddles are r²SCAN+rVV10's.", "the path's start": "Al51 2.82 1.62 12.92; Al52 1.40 4.07 12.92; Al55 5.65 1.62 12.89; Al56 4.24 4.07 12.92; In65 2.82 3.26 15.68; C66 0.98 4.34 16.22; H67 0.97 4.34 17.32; H68 0.07 3.83 15.88; H69 0.97 5.37 15.87; C70 4.67 4.31 16.22; H71 4.69 5.34 15.88; H72 5.57 3.80 15.88; H73 4.68 4.31 17.32; C74 2.80 1.12 16.22; H75 1.90 0.60 15.88; H76 3.68 0.59 15.87; H77 2.81 1.11 17.32", "the saddle": "Al51 2.83 1.61 12.89; Al52 1.39 4.08 13.13; Al55 5.66 1.62 12.90; Al56 4.25 4.07 12.90; In65 2.99 3.15 15.50; C66 1.01 4.28 15.76; H67 1.15 4.19 16.85; H68 0.07 3.79 15.53; H69 0.96 5.34 15.54; C70 4.55 4.44 16.35; H71 4.44 5.47 16.00; H72 5.55 4.08 16.10; H73 4.42 4.42 17.44; C74 2.70 1.16 16.36; H75 1.77 0.72 16.01; H76 3.53 0.50 16.10; H77 2.67 1.28 17.44", "the path's end": "Al51 2.80 1.63 12.86; Al52 1.39 4.08 13.47; Al55 5.67 1.61 12.95; Al56 4.23 4.07 12.87; In65 4.16 2.29 15.37; C66 1.32 4.12 15.48; H67 2.19 4.62 15.91; H68 1.24 3.12 15.91; H69 0.43 4.67 15.81; C70 5.12 3.92 16.46; H71 4.87 4.89 16.01; H72 6.20 3.79 16.41; H73 4.79 3.90 17.50; C74 3.12 0.74 16.51; H75 2.14 0.54 16.07; H76 3.71 -0.18 16.49; H77 3.00 1.07 17.54"}, "run_times": ["search for the step's paths with the learned potential PET-MAD and D3(BJ) (77 atoms): 1,516 s on 16 vCPUs (AMD EPYC).", "first guesses at the step's saddles with the learned potential PET-MAD and D3(BJ) (77 atoms): 297 s on 16 vCPUs (AMD EPYC).", "searches for saddles and their ends with a learned potential, and not DFT, 3 runs (77 atoms): 6 to 26 s each on one shared H100.", "turning groups about their bonds, with no energies: 3 s on 4 vCPUs (AMD EPYC).", "relaxations with a learned potential, and not DFT, 2 runs (77 atoms): 6 to 37 s each on one shared H100.", "checks of the proposed structures with the learned potential PET-MAD and D3(BJ), 2 runs (77 atoms): 16 to 97 s each on 8 vCPUs (Intel Xeon).", "r²SCAN+rVV10 relaxation in our DFT code, with the learned potential PET-MAD choosing the steps, 8 runs (64 to 77 atoms): 28 to 316 s each on 16 vCPUs (AMD EPYC, Intel Xeon).", "r²SCAN+rVV10 single point in our DFT code, with a search for lower electronic states, 11 runs (64 to 77 atoms): 92 to 409 s each on 16 vCPUs (AMD EPYC, AMD EPYC 9755, Intel Xeon, Intel Xeon 6975P-C).", "r²SCAN+rVV10 relaxation of a molecule in our DFT code, with the learned potential PET-MAD choosing the steps (13 atoms): 16 s on 8 vCPUs (AMD EPYC).", "r²SCAN+rVV10 single point of a molecule in our DFT code, with a search for lower electronic states (13 atoms): 22 s on 8 vCPUs (AMD EPYC).", "r²SCAN+rVV10 search for saddles and their ends in our DFT code, with the learned potential PET-MAD choosing the steps (77 atoms): 2,277 s on 16 vCPUs (Intel Xeon).", "search for the lowest product with the learned potential PET-MAD and D3(BJ) (77 atoms): 384 s on 16 vCPUs (AMD EPYC).", "rev-vdW-DF2 single point of a molecule in our DFT code, with a search for lower electronic states (13 atoms): 30 s on 8 vCPUs (AMD EPYC).", "RPBE single point of a molecule in our DFT code, with a search for lower electronic states (13 atoms): 18 s on 8 vCPUs (AMD EPYC).", "rev-vdW-DF2 single point in our DFT code, with a search for lower electronic states (64 atoms): 70 s on 16 vCPUs (AMD EPYC).", "RPBE single point in our DFT code, with a search for lower electronic states (64 atoms): 71 s on 16 vCPUs (AMD EPYC).", "rev-vdW-DF2 single points on 3 structures in our DFT code, with a search for lower electronic states (77 atoms): 355 s on 16 vCPUs (AMD EPYC).", "RPBE single points on 3 structures in our DFT code, with a search for lower electronic states (77 atoms): 213 s on 16 vCPUs (AMD EPYC).", "r²SCAN+rVV10 force constants by finite differences in our DFT code, 4 runs (64 to 77 atoms): 107 to 1,801 s each on 16 vCPUs (AMD EPYC, Intel Xeon).", "r²SCAN+rVV10 force constants by finite differences in our DFT code (13 atoms): 418 s on 8 vCPUs (AMD EPYC)."]}